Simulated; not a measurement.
{"formula": "C4H7LiO6", "space_group": "P2_1/c", "property": "effective masses", "method": {"name": "r²SCAN+rVV10 without spin–orbit coupling or phonons, as the bare bands' conductivity masses, averaged over each edge's carriers at 300 K", "program": "The DFT code and BoltzTraP2 26.3.1"}, "notes": ["A carrier's mass is the harmonic mean over directions.", "The distance to the next band is the least at one k-point, among the states within 0.1 eV of the edge.", "A density-of-states mass gives the effective density of states at 300 K, and can lie under the conductivity mass where a band isn't parabolic.", "Values are capped at 50 mₑ. A heavier mass is only rough, and the interpolation's noise can make it far too light.", "The calculated cell is nearly 2 copies of a smaller one. That folds the bands, so the next band can be the same one, brought from another wavevector.", "The remaining notes are on the crystal's structure and ground state.", "The gap in r²SCAN+rVV10 is typically 20 to 30% too narrow, by our tests."], "caution": "Some of these results are doubtful; see the notes after them.", "values": {"electron_mass_mₑ": 7.7, "electron_masses_by_direction_mₑ": {"along b": 4.0, "along a": 7.5, "normal to the ab plane": "over 50"}, "electron_density_of_states_mass_mₑ": 7.6, "effective_density_of_conduction_states_at_300_K_per_cm3": 5.3e+20, "distance_to_the_next_conduction_band_eV": 0.0, "hole_mass_mₑ": 44, "hole_masses_by_direction_mₑ": {"at 20° from [101]": 32, "at 22° from a": 38, "along b": "over 50"}, "hole_density_of_states_mass_mₑ": 21, "effective_density_of_valence_states_at_300_K_per_cm3": 2.4e+21, "distance_to_the_next_valence_band_eV": 0.0}, "structure": {"cell": {"a": 5.778, "b": 5.775, "c": 19.391, "beta": 106.16}, "sites": [["Li", "4e", 0.0101, 0.1004, 0.2258], ["H", "4e", 0.0166, 0.2498, 0.5907], ["H", "4e", 0.0252, 0.7443, 0.0322], ["H", "4e", 0.1356, 0.7447, 0.6683], ["H", "4e", 0.1458, 0.2423, 0.8538], ["H", "4e", 0.3966, 0.2461, 0.5045], ["H", "4e", 0.4142, 0.2491, 0.2731], ["H", "4e", 0.4247, 0.2263, 0.195], ["C", "4e", 0.1657, 0.7488, 0.4449], ["C", "4e", 0.1899, 0.7473, 0.0157], ["C", "4e", 0.3509, 0.7417, 0.4051], ["C", "4e", 0.4104, 0.7467, 0.0779], ["O", "4e", 0.0038, 0.2237, 0.8122], ["O", "4e", 0.2856, 0.729, 0.3389], ["O", "4e", 0.3114, 0.2374, 0.2237], ["O", "4e", 0.3809, 0.244, 0.4329], ["O", "4e", 0.382, 0.7514, 0.6392], ["O", "4e", 0.4206, 0.2483, 0.0609]], "relaxed_in": "r²SCAN+rVV10", "starting_structure": "a measured one from the Crystallography Open Database"}, "ground_state": {"method": "r²SCAN+rVV10", "program": "dft", "energy_above_hull_meV_per_atom": 116, "magnetic_order": "none"}, "notes_on_the_results": {"notes": ["Electrons: 3.95 mₑ along b, 7.55 along a and 450 normal to the ab plane, with a harmonic mean of 7.74. Their density-of-states mass, with all bands and valleys, is 7.63 mₑ. At the edge's own wavevector, the next band lies 0.01 eV higher. Among the states within 0.1 eV of the edge, that vertical distance falls to zero.", "Holes: 32.1 mₑ at 20° from [101], 38.1 at 22° from a and 91 along b, with a harmonic mean of 43.8. Their density-of-states mass, with all bands and valleys, is 21.2 mₑ. At the edge's own wavevector, the next band lies 0.02 eV lower. Among the states within 0.1 eV of the edge, that vertical distance falls to zero."], "on_the_method": {"known_error": "We have no test on bands as narrow as its electrons' and holes', whose masses depend strongly on the functional, and whose real carriers often hop as small polarons."}}, "run_times": {"this_property": ["r²SCAN+rVV10 single point with band energies, 6 runs (72 atoms, 18 k-points): from 9 s (bands at 1 k-point) to 2.0 min (bands at 320 k-points) on 16 vCPUs (AMD EPYC), summing to 5.8 min.", "BoltzTraP2, band interpolation and Boltzmann transport (72 atoms, 21 bands, 276 irreducible k-points): 5 s on 4 vCPUs (AMD EPYC).", "Together these used 93 vCPU-minutes."]}}